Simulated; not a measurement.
{"formula": "UMoO4", "space_group": "Cmmm", "property": "electric field gradients and quadrupole couplings", "method": {"name": "r²SCAN+U (U = 1 eV on uranium and 2.7 eV on Mo)", "program": "dft", "known_error": "In our tests on 74 crystals, none a known magnet or with a U, 83 quadrupole couplings lay typically 10% from the measured ones, but small ones can be far off, and in four salts with nearly degenerate d orbitals Fe's Mössbauer splittings were mostly 1.6 to 3 times too large."}, "notes": ["The gradients are for atoms at rest. Vzz is the tensor's principal value of largest size. A coupling is the size of eQVzz/h, for the isotope's tabulated quadrupole moment Q (Stone, IAEA, INDC(NDS)-0833, 2021). A site's number counts its element's sites in the structure's order.", "Spin–orbit coupling is left out, which can move the gradients at and beside U. In our tests it moved some heavy elements' by next to nothing, and Bi's in Bi₂Se₃ by over half.", "The gradients are those of the magnetic state, whose order, uneven filling of the orbitals or slight distortion can give a site a gradient or an asymmetry that the structure's symmetry forbids. Where it makes a site's atoms differ, the largest is given. An NQR line leaves out the hyperfine field of that order, which would split it.", "The remaining notes are on the crystal's structure and ground state.", "The ground state's moments on uranium are the spins alone, without the orbital moments that spin–orbit coupling brings. The real moments on uranium, and their order, may be quite different, or they may vanish.", "The gap in r²SCAN+U may be too narrow, but a U on Mo or W can also open a gap in a crystal that is really a metal.", "r²SCAN+U can choose the wrong magnetic order, or give one to a crystal that really has none."], "caution": "Some of these results are doubtful; see the notes after them.", "structure": {"cell": {"a": 6.799, "b": 6.878, "c": 3.474}, "sites": [["U", "2a", 0, 0, 0], ["Mo", "2c", 0.5, 0, 0.5], ["O", "4g", 0.3102, 0, 0], ["O", "4j", 0, 0.1932, 0.5]], "relaxed_in": "r²SCAN+U (U = 1 eV on uranium and 2.7 eV on Mo)", "starting_structure": "a calculated one from the Alexandria database"}, "values": {"sites": {"U": {"Vzz_1e21_V_per_m2": null}, "Mo": {"Vzz_1e21_V_per_m2": 6.21, "asymmetry": 0.63, "isotope": "95Mo", "quadrupole_coupling_size_MHz": 3.3, "highest_NQR_line_MHz": 0.929}, "O1": {"Vzz_1e21_V_per_m2": -3.88, "asymmetry": 0.51, "Vzz_axis": "along b", "isotope": "17O", "quadrupole_coupling_size_MHz": 2.4, "highest_NQR_line_MHz": 0.688}, "O2": {"Vzz_1e21_V_per_m2": -3.35, "asymmetry": 1.0, "isotope": "17O", "quadrupole_coupling_size_MHz": 2.08, "highest_NQR_line_MHz": 0.55}}}, "ground_state": {"method": "r²SCAN+U", "program": "dft", "energy_above_hull_meV_per_atom": 18, "magnetic_order": "ferromagnetic"}, "notes_on_the_results": {"notes": ["In 10²¹ V/m², Vzz comes out as +55.6 (asymmetry 0.46) at U. That isn't given as a value, since the f shell may be partly filled, and this calculation can't be relied on for which of its orbitals are filled.", "By Löwdin's projections, O1's p orbital along the axis of Vzz holds 1.71 electrons, and the two across it 1.59 each on average; O2's p orbital along the axis of Vzz holds 1.69 electrons, and the two across it 1.58 each on average. These counts move charge from anions to cations, so they compare only between sites with like neighbours, and to about 0.03 electron. In our tests an imbalance of under 0.2 electron followed the gradient poorly.", "Where the asymmetry is near 1, Vzz's sign and axis say little.", "The remaining notes are on the crystal's structure and ground state.", "The crystal lies 18 meV per atom above another structure of this formula, one built by analogy with a form of CrUO₄, in space group Pbcn.", "The electrons with a U may settle in several states, and this is the lowest that a search found in this cell.", "A U works against bonds between atoms of Mo or W, and favours moments in their place. In this crystal, atoms of Mo or W have moments, and their polyhedra share edges or faces. Not all such neighbours really bond. But if these do, their moments, their couplings and the gap may be false, and a form with shorter bonds may be more stable. An oxide may also seem much more stable than it is: of 36 with such moments, the U lowered the energy above the hull in 28, and by over 100 meV per atom in 11."]}, "run_times": {"this_property": ["r²SCAN+U single point with electric field gradients (6 atoms, 448 k-points, spin-polarised): 56 s on 4 vCPUs (Intel Xeon).", "r²SCAN+U single point (6 atoms, 448 k-points, spin-polarised): 42 s on 4 vCPUs (Intel Xeon).", "Together these used 6.5 vCPU-minutes."]}}